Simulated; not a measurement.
{"formula": "Na3Mn2TaSe6", "space_group": "C2/m", "property": "band gap", "method": {"name": "HSE06, without phonons or spin–orbit coupling, but for the values that name the coupling", "program": "dft", "known_error": "In our tests on 44 magnetic insulators of 3d metals, HSE06 missed the measured gap, mostly an edge of absorption, by 0.7 eV on average, and was usually too wide."}, "notes": ["HSE06 can hold up moments and open a false gap in a compound that is really a metal, as many with one d electron or a mixed valence are.", "That is with the moments along c, and is only an estimate, since a magnet's band edges may be other states in the two methods.", "Coordinates of k are in the reciprocal axes of the conventional cell.", "The remaining notes are on the crystal's structure and ground state.", "r²SCAN can choose the wrong magnetic order, or give one to a crystal that really has none."], "structure": {"cell": {"a": 6.722, "b": 11.648, "c": 7.179, "beta": 108.24}, "sites": [["Na", "2a", 0, 0, 0], ["Na", "4g", 0, 0.3302, 0], ["Mn", "4h", 0, 0.1661, 0.5], ["Ta", "2d", 0, 0.5, 0.5], ["Se", "4i", 0.2517, 0, 0.7145], ["Se", "8j", 0.2319, 0.3396, 0.7148]], "relaxed_in": "r²SCAN", "starting_structure": "a calculated one from the Alexandria database"}, "values": {"band_gap_eV": 1.12, "gap_type": "indirect", "valence_top_at": "zone-boundary point k = (0, 1, 0)", "conduction_bottom_at": "zone-boundary point k = (0.5, 0.5, −0.5)", "least_direct_gap_eV": 1.15, "least_direct_gap_at": "zone-boundary point k = (0, 1, 0)", "band_gap_with_spin_orbit_eV": 1.09}, "ground_state": {"method": "r²SCAN", "program": "dft", "energy_above_hull_meV_per_atom": 22, "band_gap_eV": 0.55, "band_gap_with_spin_orbit_eV": 0.53, "magnetic_order": "antiferromagnetic"}, "notes_on_the_results": {"notes": ["The gap with spin–orbit coupling is HSE06's, less the 0.03 eV that the coupling takes from the gap in r²SCAN on this structure."]}, "run_times": {"this_property": ["HSE06 single point with band energies (12 atoms, 3×3×3 k-mesh, bands at 6 k-points, spin-polarised): 1.8 min on 16 vCPUs (Intel Xeon)."]}}